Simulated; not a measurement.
{"formula": "PuCl5F", "space_group": "Imm2", "property": "Bader charges", "method": {"name": "r²SCAN+rVV10, with Bader's analysis of the density", "program": "our DFT code", "known_error": "In our tests on over 100 crystals, our DFT code's and VASP's mean charges of an element differed by 0.01 e in the median, and by about 0.3 e at most, in perchlorates, where our DFT code's match a calculation with all the electrons."}, "notes": ["Sites are numbered by element in the order of the structure's list, and are given only where an element's atoms differ by 0.05 e or more.", "A range is over the atoms of one site, which the magnetic order or its distortion makes unlike.", "A Bader charge is not an oxidation state: in a salt it's usually smaller, and in an alloy it also counts how the atoms share the space.", "Our own script averages the atoms' charges, and gives any maximum of the density on a bond between two like atoms of a non-metal or metalloid to those atoms.", "Electrons between the atoms, as in an electride, count as an atom's unless the density has a maximum there.", "The values leave out spin–orbit coupling.", "The remaining notes are on the crystal's structure and ground state.", "A partly filled 5f shell has several states in r²SCAN, and a calculation can end in one that is up to 0.1 eV per atom above the lowest, with another gap and another ranking of the magnetic orders.", "r²SCAN+rVV10 can give a metal moments that are too large, or that the real one lacks, and can choose the wrong order."], "caution": "The crystal's structure or ground state is in some doubt; see the notes after the results.", "structure": {"cell": {"a": 4.579, "b": 10.533, "c": 8.48}, "sites": [["Pu", "2a", 0, 0, 0], ["Cl", "2a", 0, 0, 0.294], ["Cl", "4c", 0.2504, 0, 0.6931], ["Cl", "4d", 0, 0.2349, 0.9829], ["F", "2b", 0, 0.5, 0.519]], "relaxed_in": "r²SCAN+rVV10", "starting_structure": "a calculated one from the Alexandria database"}, "values": {"mean_charges_e": {"Pu": 2.38, "Cl": -0.33, "F": -0.73}, "charges_of_unlike_sites_e": {"Cl1": -0.49, "Cl2": -0.12, "Cl3": {"from": -0.48, "to": -0.43}}, "mean_basin_volumes_Å3": {"Pu": 17.0, "Cl": 31.3, "F": 15.9}}, "ground_state": {"method": "r²SCAN+rVV10", "program": "our DFT code", "energy_above_hull_meV_per_atom": 181, "magnetic_order": "ferromagnetic", "kind_of_order_is_decided_in_this_method": false}, "notes_on_the_results": {"notes": ["The basins leave out 7% of the cell, where the density is under 0.001 electrons per bohr³.", "The remaining notes are on the crystal's structure and ground state.", "The ground state's moments on plutonium are the spins alone, without the orbital moments that spin–orbit coupling brings. The real moments on plutonium, and their order, may be quite different, or they may vanish.", "The magnetic order is undecided, since an order that lay near or below parallel spins in rougher runs has no final run on this structure.", "A distortion to a lower symmetry shifts atoms by up to 0.04 Å, which is averaged out in the structure that is given.", "r²SCAN puts the filled 5f levels of plutonium too high and the empty ones too low, which can close a gap, and then makes its magnetic order unreliable. Such salts are usually insulators, so the real crystal may well have a gap."]}, "run_times": {"this_property": ["Our DFT code, r²SCAN+rVV10 single point with Bader charges (14 atoms, 288 k-points, spin-polarised): 17 min on 16 vCPUs (Intel Xeon)."]}}